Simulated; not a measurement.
{"formula": "Sc4AgZnAl2", "space_group": "R-3m", "property": "orbital make-up of the electronic states", "method": {"name": "r²SCAN, with Löwdin's projections of the states", "program": "our DFT code", "known_error": "In our tests on 61 crystals, our DFT code and VASP agreed within 0.05 eV on a centre and 1 point on a share nine times in ten, but another choice of orbitals often changes a share by 10 to 60% of itself, and typically moves a centre by 0.1 eV, or by 0.3 for an early metal's d and 0.7 for a metal's p."}, "notes": ["Our DFT code projects the states on free atoms' orbitals, made orthogonal by Löwdin's method, and our own script averages over energy, so counts and shares are approximate.", "A shell's centre is the mean energy of the middle 80% of its filled states, over all its element's atoms, and its marks are the means around their 10% and 90% points. Its count includes its share of the bonds, so a formally empty shell has one too.", "In our tests against measurement (in arXiv:1505.05245 and arXiv:2007.11150), r²SCAN put the d states of Zn and Cd 1.6 to 3.2 eV too high.", "Energies are from the Fermi level, and states are counted down to −12 eV, or −17 for Sc 3d, Zn 3d and Al 3p. A shell may have gaps between its marks, so its centre is a mean and needn't be a level. Weight in a distant band can pull a mark far out, and the centre too.", "Densities of states are of both spins, and are converged to about 5%, except beside narrow peaks and in dips. Those at the Fermi level are averaged over about 0.1 eV, so beside a steep edge they take in its tail.", "The rest of the states lies in shells that aren't named, such as most elements' outer s, or in no orbital, as between the atoms. Most metals' empty p shells aren't projected on, so their neighbours' counts and shares take in part of that weight.", "The d shell of Sc is wide enough to take in part of the neighbours' states, so its weight in the filled states and at the Fermi level can be too high."], "values": {"filled_shells": {"Sc 3d": {"electrons_per_atom": 1.9, "centre_eV": -1.7, "lower_mark_eV": -4.8, "upper_mark_eV": -0.2}, "Ag 4d": {"electrons_per_atom": 9.7, "centre_eV": -5.32, "lower_mark_eV": -5.7, "upper_mark_eV": -4.6}, "Zn 3d": {"electrons_per_atom": 9.9, "centre_eV": -7.36, "lower_mark_eV": -7.4, "upper_mark_eV": -7.3}, "Al 3p": {"electrons_per_atom": 2.9, "centre_eV": -2.17, "lower_mark_eV": -5.0, "upper_mark_eV": -0.7}}, "states_at_the_fermi_level_per_eV_per_atom": 0.66, "mean_states_per_eV_per_atom_in_ranges_from_the_fermi_level": {"−1.5 to 0 eV": 0.59, "−0.3 to 0 eV": 0.54, "0 to 0.3 eV": 0.79, "0 to 1.5 eV": 0.92}, "shares_at_the_fermi_level_percent": {"Sc 3d": 80, "Al 3p": 5, "Ag 4d": 3, "the rest": 12}, "states_at_the_fermi_level_per_eV_per_atom_of_its_element": {"Sc 3d": 1.06, "Ag 4d": 0.14, "Zn 3d": 0.013, "Al 3p": 0.14}}, "structure": {"cell": {"a": 4.792, "c": 23.482}, "sites": [["Sc", "6c", 0, 0, 0.1264], ["Sc", "6c", 0, 0, 0.3765], ["Ag", "3a", 0, 0, 0], ["Zn", "3b", 0, 0, 0.5], ["Al", "6c", 0, 0, 0.2506]], "relaxed_in": "r²SCAN", "starting_structure": "a calculated one from the Alexandria database"}, "ground_state": {"method": "r²SCAN", "program": "our DFT code", "energy_above_hull_meV_per_atom": 7, "magnetic_order": "none"}, "notes_on_the_results": {"notes": ["Within 1.5 eV of the Fermi level the density of states, per eV and atom and averaged over about 0.1 eV, is highest (1.52) at the upper end of that range. Within 1.5 eV of the Fermi level it is lowest (0.51) at −0.20 eV."]}, "run_times": {"this_property": ["Our DFT code, r²SCAN single point with density of states (8 atoms, 9×9×9 k-mesh, 16×16×16 k-mesh for the density of states): 20 s on 16 vCPUs (AMD EPYC)."]}}